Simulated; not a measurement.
{"formula": "Pt5Cu7", "space_group": "P2", "property": "orbital make-up of the electronic states", "method": {"name": "r²SCAN, with Löwdin's projections of the states", "program": "our DFT code", "known_error": "In our tests on 61 crystals, our DFT code and VASP agreed within 0.05 eV on a centre and 1 point on a share nine times in ten, but another choice of orbitals often changes a share by 10 to 60% of itself, and typically moves a centre by 0.1 eV, or by 0.3 for an early metal's d and 0.7 for a metal's p."}, "notes": ["Our DFT code projects the states on free atoms' orbitals, made orthogonal by Löwdin's method, and our own script averages over energy, so counts and shares are approximate.", "A shell's centre is the mean energy of the middle 80% of its filled states, over all its element's atoms, and its marks are the means around their 10% and 90% points. Its count includes its share of the bonds, so a formally empty shell has one too.", "Energies are from the Fermi level, and states are counted down to −12 eV. A shell may have gaps between its marks, so its centre is a mean and needn't be a level. Weight in a distant band can pull a mark far out, and the centre too.", "Densities of states are of both spins, and are converged to about 5%, except beside narrow peaks and in dips. Those at the Fermi level are averaged over about 0.1 eV, so beside a steep edge they take in its tail.", "The rest of the states lies in shells that aren't named, such as most elements' outer s, or in no orbital, as between the atoms. Most metals' empty p shells aren't projected on, so their neighbours' counts and shares take in part of that weight.", "These states are calculated without spin–orbit coupling, which would split Pt 5d."], "values": {"filled_shells": {"Pt 5d": {"electrons_per_atom": 9.1, "centre_eV": -3.33, "lower_mark_eV": -5.8, "upper_mark_eV": -0.7}, "Cu 3d": {"electrons_per_atom": 9.8, "centre_eV": -2.51, "lower_mark_eV": -4.3, "upper_mark_eV": -1.1}}, "states_at_the_fermi_level_per_eV_per_atom": 0.39, "mean_states_per_eV_per_atom_in_ranges_from_the_fermi_level": {"−1.5 to 0 eV": 1.32, "−0.3 to 0 eV": 0.52, "0 to 0.3 eV": 0.34, "0 to 1.5 eV": 0.32}, "shares_at_the_fermi_level_percent": {"Pt 5d": 56, "Cu 3d": 20, "the rest": 24}, "states_at_the_fermi_level_per_eV_per_atom_of_its_element": {"Pt 5d": 0.52, "Cu 3d": 0.13}}, "structure": {"cell": {"a": 4.569, "b": 8, "c": 4.634, "beta": 110.05}, "sites": [["Pt", "1a", 0, 0, 0], ["Pt", "1a", 0, 0.3426, 0], ["Pt", "1b", 0, 0.1714, 0.5], ["Pt", "1b", 0, 0.5169, 0.5], ["Pt", "1c", 0.5, 0.8272, 0], ["Cu", "1a", 0, 0.6709, 0], ["Cu", "1b", 0, 0.8382, 0.5], ["Cu", "1c", 0.5, 0.1694, 0], ["Cu", "1c", 0.5, 0.5047, 0], ["Cu", "1d", 0.5, 0.0008, 0.5], ["Cu", "1d", 0.5, 0.3426, 0.5], ["Cu", "1d", 0.5, 0.6727, 0.5]], "relaxed_in": "r²SCAN", "starting_structure": "a calculated one from the Alexandria database"}, "ground_state": {"method": "r²SCAN", "program": "our DFT code", "energy_above_hull_meV_per_atom": 22, "magnetic_order": "none"}, "notes_on_the_results": {"notes": ["Within 1.5 eV of the Fermi level the density of states, per eV and atom and averaged over about 0.1 eV, is highest (1.98) at the lower end of that range. Within 1.5 eV of the Fermi level it is lowest (0.28) at +1.35 eV."]}, "run_times": {"this_property": ["Our DFT code, r²SCAN single point with density of states (12 atoms, 320 k-points, 1,800-point k-mesh for the density of states): 3.9 min on 16 vCPUs (Intel Xeon)."]}}